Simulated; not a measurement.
{"formula": "Pr5Si2O8(SeO3)3F", "space_group": "P-1", "property": "point defect", "of": {"defect": "P on Si's site", "site": ["Si", "2i", 0.1183, 0.7229, 0.3832]}, "method": {"name": "r²SCAN supercell at one k-point, searched from several starting structures in PBEsol, corrected for its size, and set against HSE06's band edges", "program": "VASP 6.6.1, with our DFT code for the band edges and the permittivity, and pydefect 0.10.1 for the correction"}, "notes": ["Charges from +1 to −1 were calculated, in a supercell of 112 atoms whose images lie 9.9 Å apart. There, at one mean-value k-point, away from Γ, VASP relaxed twelve defect structures with PBEsol, and then, with r²SCAN, the best at each charge that the defect held. A relaxation stops, often at its first step in the second functional, once it is predicted to gain under 4 meV more in the first or 8 meV in the second, and that gain is counted. One that runs out of steps may have up to 50 meV left. The size correction (after Kumagai and Oba) uses a static permittivity of 10.9 to 17.3 by axis. Of two sites it is on the one that is lowest at a charge of +1, by 0.23 eV in PBEsol. Its other charges were started only there, and on another site its levels may differ.", "Aligned by the mean electrostatic potential, HSE06's valence-band top lies 0.70 eV below r²SCAN's, and its conduction-band bottom 0.37 eV above r²SCAN's, whose gap is 4.52 eV with the supercell's settings. The 4f electrons of Pr are held in the core, so any band edge, level or trapping that they would bring is left out. Unless it is said below, a deep level stays put while those edges move, so its depth changes by that edge's shift.", "The competing phases have Pr only as trivalent, so a real phase with another valence could raise the defect's least cost.", "The remaining notes are on the crystal's structure and ground state.", "Pr is calculated as trivalent, with its 4f electrons held in the core, so their moment and levels are left out. Its PAW file is pslibrary's, regenerated with an added f projector that was set by agreement with VASP.", "Pr's filled 4f level can really lie above the anions' bands, and narrow the gap greatly.", "The gap in r²SCAN is usually too narrow, unless a real 4f level lies inside it."], "caution": "Some of these results are doubtful; see the notes after them.", "structure": {"cell": {"a": 7.059, "b": 9.865, "c": 12.927, "alpha": 70.55, "beta": 76.87, "gamma": 69.47}, "sites": [["Pr", "2i", 0.0951, 0.1365, 0.3961], ["Pr", "2i", 0.298, 0.9738, 0.7365], ["Pr", "2i", 0.2983, 0.4185, 0.6228], ["Pr", "2i", 0.3107, 0.9197, 0.1441], ["Pr", "2i", 0.3524, 0.4701, 0.2605], ["Si", "2i", 0.1183, 0.7229, 0.3832], ["Si", "2i", 0.4779, 0.7941, 0.5287], ["Se", "2i", 0.0836, 0.6273, 0.8386], ["Se", "2i", 0.0869, 0.226, 0.8924], ["Se", "2i", 0.464, 0.2932, 0.0264], ["O", "2i", 0.0214, 0.9053, 0.3448], ["O", "2i", 0.0227, 0.0852, 0.8733], ["O", "2i", 0.0296, 0.6277, 0.3326], ["O", "2i", 0.0896, 0.6615, 0.5178], ["O", "2i", 0.0944, 0.8019, 0.7617], ["O", "2i", 0.0961, 0.3772, 0.2289], ["O", "2i", 0.143, 0.1614, 0.0221], ["O", "2i", 0.2456, 0.905, 0.526], ["O", "2i", 0.293, 0.5151, 0.78], ["O", "2i", 0.3224, 0.1947, 0.8112], ["O", "2i", 0.3542, 0.6904, 0.3185], ["O", "2i", 0.3626, 0.6732, 0.0881], ["O", "2i", 0.3778, 0.1703, 0.587], ["O", "2i", 0.4284, 0.1968, 0.3692], ["O", "2i", 0.4388, 0.692, 0.8711], ["O", "2i", 0.4537, 0.8987, 0.9499], ["O", "2i", 0.4916, 0.3879, 0.4418], ["F", "2i", 0.3468, 0.0482, 0.2565]], "relaxed_in": "r²SCAN", "starting_structure": "a calculated one from the Materials Project"}, "values": {"host_band_gap_eV": 5.58, "stable_charges": [1, 0, -1], "transition_levels": [{"charges": "+1/0", "above_valence_band_eV": 3.73, "below_conduction_band_eV": 1.85, "kind": "electron localised at the defect"}, {"charges": "0/-1", "above_valence_band_eV": 3.89, "below_conduction_band_eV": 1.69}], "formation_energy_with_fermi_level_at_valence_band_top_eV": {"+1": -2.59, "0": 1.14, "-1": 5.03}, "formation_energy_with_fermi_level_in_mid_gap_eV": 0.2, "growth_for_these_energies": {"favours_the_defect": "most", "chemical_potentials_from_elements_at_0_K_eV": {"P": -6.33, "Si": -6.8}, "in_equilibrium_with": ["elemental Se", "solid Pr₂(SeO₃)₃ from the Materials Project", "solid Pr₂SiO₅ (structure by analogy)", "solid PrOF from the Materials Project", "solid PrPO₄ from the Materials Project"]}, "unpaired_electrons": {"+1": 0, "0": 1, "-1": 0}, "capture_of_a_carrier": {"charge_before": 0, "captures": "hole", "zero_phonon_line_eV": 3.73, "relaxation_energy_eV": 2.28, "mean_phonon_energy_meV": 39, "huang_rhys_factor": 58.8, "classical_barrier_to_nonradiative_capture_eV": 0.23, "emission_peak_if_radiative_eV": 1.45, "emission_width_at_300_K_eV": 0.88}}, "ground_state": {"method": "r²SCAN", "program": "our DFT code", "energy_above_hull_meV_per_atom": 0, "magnetic_order_without_4f_moments": "none"}, "notes_on_the_results": {"notes": ["At the level (+1/0) the electron is localised in an antibonding orbital around one Se (one with 3 O neighbours). Its energy is taken from the orbital that it fills, in the distorted cell with that orbital empty, since r²SCAN would spread it out, and moves with the conduction-band bottom from r²SCAN to HSE06.", "At a charge of +1, it has 4 O at 1.53 to 1.56 Å, where Si had 4 O at 1.63 to 1.66 Å. At a charge of −1, it has 4 O at 1.53 to 1.56 Å, where Si had 4 O at 1.63 to 1.66 Å, and one O atom has moved 0.8 Å off its site. At a charge of 0 the defect has the localised electron. 46% of its orbital is on one Se, with 42% in all on three O nearby. The Se's 3 bonds to O, of 1.70 to 1.72 Å, lengthen by between 0.02 and 0.56 Å. The Se moves 0.40 Å relative to those neighbours.", "At a charge of 0 the defect can capture a hole from the valence-band top, which frees 3.73 eV. The atoms then move, by 6.1 amu^½ Å in mass-weighted distance, and give 2.28 eV to phonons, so the emission peaks at 1.45 eV. Of that relaxation, 0.30 eV is the correction for the cell's size, mostly for the ions' polarisation beyond it. The motion and its forces are only those within the cell. By the forces that set off that motion, the phonons' mean energy is 39 meV, and so the Huang–Rhys factor is 59. That makes the band 0.70 eV wide at half its height in the cold, and 0.88 eV at 300 K. The two states' parabolas cross 0.23 eV up, which is the classical barrier to capture without light. Any error in HSE06's gap passes into these energies. Stiff modes rule the phonons' mean energy, so the Huang–Rhys factor is a lower bound. The hole is taken from its band's edge, though by this method it first traps itself in this crystal, by 0.85 eV, which would lower the zero-phonon line by as much. In our tests in GaN, this method's emission peaks were 0.15 to 0.9 eV too low.", "By this method an electron also traps itself in the perfect crystal, by 1.42 eV, so no more than the rest of its depth binds it to the defect.", "F₂ and O₂ are taken as no richer than at 1000 K and 1 bar, and all else is at 0 K. With the Fermi level less than 2.59 eV above the valence-band top, or less than 0.55 eV below the conduction-band bottom, its energy is below zero, so it would form until it had pushed the Fermi level back.", "The charge 0 is stable by only 0.08 eV, which is within this method's error, so it may not be stable at all. Only the nearest neighbours are listed, so longer bonds may be left out. HSE06 often makes so wide a gap too narrow, by a few tenths of an eV or, in the widest, by over 2 eV, so levels may lie further from one edge or both than is given, and one just inside the true gap may be missed. The edges' error also passes into the formation energies of charged states, and of those with a shallow or localised carrier."], "on_the_method": {"known_error": "Twenty donors' levels were 0.15 eV from measured ones on average, but the seven deeper than 0.1 eV were 0.4 off and the worst 1.4; formation energies were 0.5 eV off for Schottky and Frenkel pairs, nearly all in halides, and a like calculation of neutral oxygen vacancies was 0.8 eV off."}}, "run_times": {"this_property": ["Our DFT code, r²SCAN single point (56 atoms, 18 k-points): 17 s on 16 vCPUs (AMD EPYC).", "Our DFT code, HSE06 single point with band energies (56 atoms, 8 k-points, bands at 5 k-points): 8.6 min on 32 vCPUs (AMD EPYC).", "Our DFT code, r²SCAN single point with band energies (56 atoms, 24 k-points, bands at 4 k-points): 16 s on 16 vCPUs (AMD EPYC).", "Our DFT code, r²SCAN DFPT Γ-point phonons, permittivity and Born charges with their ground state (56 atoms, 18 k-points, 32-point k-mesh for the field's response in a reduced basis): 3.9 h on 16 vCPUs (AMD EPYC).", "pydefect, finite-size charge corrections, 19 runs: 2 to 7 s each on 4 vCPUs (AMD EPYC), summing to 61 s.", "Its runs, timed or not, include those on the perfect crystal, and any on an element, but not those behind its hull of competing phases."]}}